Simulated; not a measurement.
{"material": "amorphous SiO₂/largely crystalline HfO₂ with an oxide layer of 50% Ag and 50% Tl", "family": "dipole layers between amorphous silica and largely crystalline hafnia", "design": {"dopant": "Ag", "codopant": "Tl", "share": 50}, "added_cations_1e14_per_cm2": {"Ag": 3.63, "Tl": 3.63}, "method": "Learned potentials made this structure. NEP89 quenched the two films, and PET-MAD relaxed them, and then, with every mass set to 25 u, melted the middle of the stack at 5000 K, held it at 3200 K for 4.5 ps, cooled it to 1400 K in 9 ps and then to 100 K, and relaxed it. r²SCAN at 500 eV (PAW, Γ point, dipole correction) then relaxed it for up to 12 steps, towards 0.12 eV/Å. Atoms tagged 0 stayed where the potentials put them, and those tagged 2 moved as one body. The undoped stacks' and crystalline oxides' values were calculated beforehand in the DFT code, with the same PAW files. A threshold shift is the vacuum step of a blank, which is the same stack with a layer of HfO₂, less this stack's.", "check_against_measurements": "This method missed its check: for six elements, differences between mean shifts were 0.32 V off, where 0.25 was allowed and predicting no change gives 0.44. That supports a large change's direction, and not its size. The other quantities are unchecked. No measured shift was compared for Ag. No measured shift was compared for Tl.", "limits": "There is no silicon channel, gate metal or fixed charge, and the layer was put at the interface by hand. The potentials have no explicit long-range electrostatics. PET-MAD's energies favour large dipoles more than r²SCAN's do, so it probably exaggerates differences between layers. The slab's free faces can set its gap. The melt's height is fixed by an assumed volume for each oxide, which the added thickness mostly repeats.", "note": "This is one small glass. Its step scatters from glass to glass by 0.6 to 1.2 V, depending on the layer, so only the mean of many is a prediction. A state's shares are as the DFT code divides it among the atoms, and another division would give other shares.", "zero_of_the_shifts": "The blank only adds HfO₂ to HfO₂, which should shift nothing, yet its vacuum step lies 0.26 ± 0.05 V from that of the stack with no layer, for an unknown cause. So the zero of these shifts is unsure by about that much, and those from the blank were mostly more negative than the measured ones.", "threshold_shift_of_all_cells_V": {"mean": -0.949, "standard_error": 0.081, "cells": 123, "mean_from_the_stack_with_no_layer": -0.672}, "r2SCAN": {"vacuum_step_hafnia_less_silica_eV": 0.337, "slab_gap_eV": 2.858, "highest_filled_state_shares": {"Si": 0.03, "O": 0.37, "Hf": 0.0, "Ag": 0.58, "Tl": 0.02}, "lowest_empty_state_shares": {"Si": 0.03, "O": 0.36, "Hf": 0.07, "Ag": 0.24, "Tl": 0.3}, "threshold_shift_V": -0.734, "largest_force_left_eV_per_angstrom": 0.061, "dopants": {"Ag": {"effective_coordination_number": 2.89, "oxygen_bond_angstrom": 2.206, "share_of_its_oxygens_on_Si": 0.82, "share_of_its_oxygens_on_Hf": 0.36}, "Tl": {"effective_coordination_number": 3.72, "oxygen_bond_angstrom": 2.728, "share_of_its_oxygens_on_Si": 0.94, "share_of_its_oxygens_on_Hf": 0.22}}, "Si_O_Si_bridges": 39, "oxygens_on_one_Si": 18, "O_O_bonds": 0}, "structure_from_the_learned_potentials": {"cell_angstrom": [10.5, 10.5, 30.0], "elements": "Si O O Si Si Si Si O O Si Si O Si O O O O O O Si O O Si O O O O Si O Si O Si O O O O O O Si O O O Si O Si O Si Si O Si O Si Si O O Si O O O O O O O Si O Si O O O O O O O O O O Hf O O O O O O Hf Hf O Hf Hf Hf Hf O Hf O O Hf Hf Hf O O O O O O Hf Hf O O O O O O O Hf O O Hf O O O O O Hf O Hf O O O O O O O Hf O Hf O Hf Hf O O O Hf O Hf Hf Ag Tl Ag Ag O O Tl Ag O Tl O Tl", "tags": "111001111100101010001101100110101000101010111000011100101001101101110101111211211211111112111211211121221121112122111221211122121221121121112211111111111111", "positions_angstrom": [[9.832, 0.185, 13.863], [1.438, 3.387, 11.933], [4.379, 8.773, 16.26], [3.596, 3.694, 6.695], [5.059, 10.08, 8.514], [5.592, 7.395, 13.726], [9.495, 3.312, 16.261], [0.336, 1.366, 14.358], [5.893, 9.199, 18.325], [3.235, 8.519, 15.092], [6.963, 6.134, 8.282], [6.933, 4.547, 8.572], [0.434, 9.812, 11.002], [4.485, 0.013, 5.304], [3.988, 7.705, 13.908], [4.47, 0.942, 7.818], [1.978, 10.266, 10.963], [0.477, 1.61, 7.961], [4.698, 9.013, 7.367], [1.615, 8.083, 7.153], [9.819, 1.768, 16.684], [10.145, 6.054, 9.419], [4.222, 6.594, 6.647], [9.045, 4.056, 17.629], [8.14, 3.571, 10.802], [10.227, 4.294, 7.304], [6.672, 10.283, 8.681], [3.904, 0.743, 13.977], [7.04, 9.464, 15.9], [5.058, 1.201, 6.301], [8.606, 7.185, 15.955], [3.952, 9.093, 5.903], [10.075, 10.489, 9.796], [4.401, 7.62, 5.367], [2.312, 8.982, 5.944], [0.42, 6.954, 7.081], [5.72, 6.48, 12.444], [8.428, 6.353, 7.579], [4.246, 3.11, 9.691], [5.656, 6.439, 7.39], [0.44, 8.214, 10.802], [4.059, 3.789, 8.242], [3.417, 0.449, 10.864], [3.328, 1.81, 10.017], [7.256, 3.278, 9.516], [4.502, 2.638, 5.85], [7.608, 0.792, 7.782], [0.862, 3.185, 7.779], [8.03, 2.126, 8.653], [6.852, 10.062, 14.437], [3.975, 0.739, 12.353], [1.932, 4.241, 10.682], [9.959, 5.845, 7.82], [2.048, 3.235, 6.678], [8.171, 0.386, 13.916], [10.395, 0.1, 8.215], [6.781, 6.965, 9.631], [1.39, 3.783, 9.205], [3.802, 5.15, 6.046], [4.404, 9.936, 9.993], [3.595, 4.242, 10.675], [8.996, 0.065, 7.353], [0.619, 3.811, 16.165], [0.17, 6.6, 10.857], [0.916, 9.347, 7.954], [4.406, 9.514, 17.733], [5.775, 2.717, 9.981], [5.513, 0.599, 14.422], [6.688, 1.162, 6.466], [10.155, 9.349, 14.656], [2.917, 7.122, 7.562], [1.619, 5.831, 10.99], [6.384, 8.835, 13.452], [3.752, 0.608, 20.586], [6.462, 1.753, 19.957], [6.791, 0.271, 24.696], [6.845, 7.612, 16.725], [6.993, 4.6, 19.812], [8.721, 6.048, 23.056], [4.156, 5.616, 20.109], [8.644, 3.596, 14.959], [9.985, 4.007, 22.314], [3.584, 7.863, 21.228], [6.22, 6.453, 19.817], [10.404, 7.988, 16.021], [3.23, 8.767, 18.521], [7.017, 10.246, 19.772], [9.728, 7.501, 18.99], [0.152, 2.38, 21.247], [5.319, 5.848, 23.565], [9.155, 7.464, 20.978], [5.607, 2.282, 21.699], [4.125, 3.07, 19.994], [3.632, 9.439, 23.524], [7.554, 3.044, 18.776], [10.352, 5.931, 21.786], [7.658, 7.626, 22.35], [6.306, 6.107, 21.847], [10.18, 10.422, 12.284], [9.692, 6.356, 12.075], [6.704, 4.849, 24.539], [1.433, 0.834, 17.569], [0.424, 7.548, 22.82], [5.551, 9.89, 23.505], [2.773, 1.545, 19.046], [7.912, 0.797, 18.207], [7.465, 2.714, 22.606], [7.778, 7.17, 18.564], [10.337, 5.563, 19.761], [6.664, 8.365, 20.695], [2.043, 2.511, 22.44], [0.936, 8.071, 20.122], [2.796, 0.582, 22.268], [6.117, 7.918, 23.676], [9.059, 9.838, 19.989], [9.935, 0.588, 18.46], [4.122, 0.599, 17.782], [6.437, 0.303, 21.888], [4.677, 4.134, 22.542], [2.773, 3.144, 17.59], [3.565, 6.579, 24.068], [2.993, 4.13, 21.448], [5.398, 6.238, 17.923], [4.299, 4.461, 18.354], [8.6, 9.305, 22.967], [9.944, 0.839, 22.411], [1.508, 3.484, 19.942], [8.956, 2.435, 24.645], [1.9, 7.785, 15.534], [1.892, 5.674, 22.033], [4.512, 1.325, 23.092], [0.825, 4.663, 18.217], [0.209, 6.506, 17.501], [8.234, 0.963, 23.526], [2.534, 5.666, 18.227], [10.258, 9.288, 21.725], [8.358, 4.09, 23.741], [9.415, 2.319, 19.677], [1.071, 0.802, 20.146], [10.092, 9.111, 17.655], [2.515, 7.706, 22.823], [1.51, 9.638, 22.572], [1.506, 1.933, 15.915], [2.709, 7.28, 19.587], [5.755, 1.699, 16.383], [2.271, 4.88, 13.752], [7.246, 5.269, 11.707], [9.894, 2.686, 11.687], [3.214, 2.004, 14.727], [2.962, 10.019, 14.498], [6.27, 4.06, 14.406], [9.379, 4.972, 13.559], [5.924, 3.446, 17.593], [7.78, 8.606, 10.988], [6.083, 6.68, 15.093], [4.308, 6.988, 10.437]]}, "structure_after_r2SCAN": {"cell_angstrom": [10.5, 10.5, 30.0], "elements": "Si O O Si Si Si Si O O Si Si O Si O O O O O O Si O O Si O O O O Si O Si O Si O O O O O O Si O O O Si O Si O Si Si O Si O Si Si O O Si O O O O O O O Si O Si O O O O O O O O O O Hf O O O O O O Hf Hf O Hf Hf Hf Hf O Hf O O Hf Hf Hf O O O O O O Hf Hf O O O O O O O Hf O O Hf O O O O O Hf O Hf O O O O O O O Hf O Hf O Hf Hf O O O Hf O Hf Hf Ag Tl Ag Ag O O Tl Ag O Tl O Tl", "tags": "111001111100101010001101100110101000101010111000011100101001101101110101111211211211111112111211211121221121112122111221211122121221121121112211111111111111", "positions_angstrom": [[9.829, -0.037, 13.862], [1.498, 3.235, 11.922], [4.356, 8.532, 16.254], [3.596, 3.694, 6.695], [5.059, 10.08, 8.514], [5.522, 7.238, 13.67], [9.549, 3.029, 16.219], [0.36, 1.126, 14.344], [5.9, 8.913, 18.301], [3.212, 8.401, 15.079], [6.963, 6.134, 8.282], [6.933, 4.547, 8.572], [0.442, 9.726, 10.974], [4.485, 0.013, 5.304], [3.954, 7.701, 13.825], [4.47, 0.942, 7.818], [1.97, 10.222, 10.932], [0.477, 1.61, 7.961], [4.698, 9.013, 7.367], [1.615, 8.083, 7.153], [9.766, 1.47, 16.64], [10.129, 5.999, 9.424], [4.222, 6.594, 6.647], [9.16, 3.769, 17.615], [8.079, 3.549, 10.835], [10.227, 4.294, 7.304], [6.672, 10.283, 8.681], [3.951, 0.62, 14.003], [7.022, 9.217, 15.846], [5.058, 1.201, 6.301], [8.577, 6.885, 15.838], [3.952, 9.093, 5.903], [10.079, 10.452, 9.795], [4.401, 7.62, 5.367], [2.312, 8.982, 5.944], [0.42, 6.954, 7.081], [5.544, 6.278, 12.41], [8.428, 6.353, 7.579], [4.239, 3.091, 9.689], [5.656, 6.439, 7.39], [0.48, 8.134, 10.731], [4.059, 3.789, 8.242], [3.41, 0.401, 10.873], [3.345, 1.781, 10.05], [7.246, 3.273, 9.518], [4.502, 2.638, 5.85], [7.608, 0.792, 7.782], [0.862, 3.185, 7.779], [8.03, 2.126, 8.653], [6.85, 9.848, 14.387], [3.968, 0.594, 12.376], [1.923, 4.18, 10.702], [9.959, 5.845, 7.82], [2.048, 3.235, 6.678], [8.169, 0.184, 13.888], [10.395, 0.1, 8.215], [6.782, 6.96, 9.637], [1.39, 3.783, 9.205], [3.802, 5.15, 6.046], [4.402, 9.908, 9.986], [3.584, 4.224, 10.671], [8.996, 0.065, 7.353], [0.681, 3.482, 16.099], [0.136, 6.545, 10.868], [0.916, 9.347, 7.954], [4.411, 9.247, 17.731], [5.767, 2.703, 9.962], [5.539, 0.402, 14.412], [6.688, 1.162, 6.466], [10.102, 9.135, 14.69], [2.917, 7.122, 7.562], [1.552, 5.737, 11.069], [6.405, 8.627, 13.38], [3.903, 0.379, 20.578], [6.623, 1.468, 19.935], [6.848, -0.075, 24.653], [6.844, 7.344, 16.674], [7.164, 4.383, 19.768], [8.778, 5.701, 23.013], [4.212, 5.301, 20.032], [8.694, 3.442, 14.948], [10.042, 3.661, 22.272], [3.623, 7.52, 21.172], [6.253, 6.176, 19.77], [10.39, 7.691, 15.963], [3.246, 8.508, 18.54], [7.086, 9.916, 19.771], [9.776, 7.149, 18.94], [0.22, 2.026, 21.221], [5.376, 5.501, 23.523], [9.203, 7.1, 20.924], [5.633, 1.928, 21.639], [4.219, 2.779, 19.929], [3.688, 9.093, 23.481], [7.645, 2.818, 18.771], [10.405, 5.587, 21.753], [7.714, 7.279, 22.307], [6.336, 5.787, 21.788], [10.178, 10.178, 12.297], [9.606, 6.354, 12.064], [6.76, 4.503, 24.497], [1.429, 0.589, 17.566], [0.48, 7.202, 22.777], [5.608, 9.544, 23.463], [2.822, 1.267, 19.041], [7.951, 0.372, 18.142], [7.522, 2.368, 22.564], [7.818, 6.926, 18.496], [10.48, 5.255, 19.71], [6.728, 8.044, 20.658], [2.1, 2.164, 22.398], [0.969, 7.779, 20.064], [2.852, 0.236, 22.226], [6.174, 7.572, 23.633], [9.126, 9.535, 19.976], [9.951, 0.257, 18.389], [4.136, 0.333, 17.738], [6.493, -0.043, 21.846], [4.734, 3.788, 22.5], [2.813, 2.862, 17.55], [3.621, 6.233, 24.025], [3.048, 3.795, 21.409], [5.467, 5.94, 17.853], [4.357, 4.142, 18.286], [8.656, 8.959, 22.924], [10.0, 0.493, 22.368], [1.594, 3.14, 19.898], [9.013, 2.088, 24.602], [1.886, 7.626, 15.469], [1.949, 5.327, 21.991], [4.568, 0.979, 23.05], [0.914, 4.345, 18.146], [0.228, 6.176, 17.399], [8.29, 0.617, 23.484], [2.598, 5.387, 18.148], [10.32, 8.948, 21.692], [8.414, 3.744, 23.698], [9.502, 1.961, 19.614], [1.228, 0.473, 20.201], [10.118, 8.769, 17.615], [2.571, 7.36, 22.781], [1.567, 9.291, 22.529], [1.58, 1.627, 15.872], [2.728, 6.967, 19.537], [6.222, 1.073, 16.68], [2.528, 4.578, 13.809], [7.322, 5.408, 11.671], [9.919, 3.041, 11.66], [3.275, 1.925, 14.688], [2.95, 9.969, 14.632], [6.3, 3.817, 14.525], [9.289, 5.05, 13.681], [6.024, 3.149, 17.558], [7.735, 8.695, 10.955], [5.99, 6.508, 15.033], [4.243, 6.951, 10.431]]}, "run_times": ["melt and quench of 2 cells with the learned potential PET-MAD, 64 runs (156 atoms): 1,989 to 6,281 s each on 4 vCPUs (AMD EPYC, Intel Xeon).", "r²SCAN relaxation, 124 runs (156 atoms): 122 to 889 s each on 16 vCPUs (AMD EPYC, Intel Xeon).", "HSE06 single point, 4 runs (156 atoms): 450 to 810 s each on 16 vCPUs (AMD EPYC, Intel Xeon)."]}